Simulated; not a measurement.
{"material": "amorphous SiO₂/largely crystalline HfO₂ with an oxide layer of 50% C and 50% Y", "family": "dipole layers between amorphous silica and largely crystalline hafnia", "design": {"dopant": "Y", "codopant": "C", "share": 50}, "added_cations_1e14_per_cm2": {"C": 3.63, "Y": 3.63}, "method": "Learned potentials made this structure. NEP89 quenched the two films, and PET-MAD relaxed them, and then, with every mass set to 25 u, melted the middle of the stack at 5000 K, held it at 3200 K for 4.5 ps, cooled it to 1400 K in 9 ps and then to 100 K, and relaxed it. r²SCAN at 500 eV (PAW, Γ point, dipole correction) then relaxed it for up to 12 steps, towards 0.12 eV/Å. Atoms tagged 0 stayed where the potentials put them, and those tagged 2 moved as one body. The undoped stacks' and crystalline oxides' values were calculated beforehand in the DFT code, with the same PAW files. A threshold shift is the vacuum step of a blank, which is the same stack with a layer of HfO₂, less this stack's. In trials with C alone, no chain of bonds joined the silica to the hafnia in 12 of 16 cells. The shift of such a cell is that of two separate faces with the oxide between them, and not of a bonded gate stack. About half of the carbon was free CO₂.", "check_against_measurements": "This method missed its check: for six elements, differences between mean shifts were 0.32 V off, where 0.25 was allowed and predicting no change gives 0.44. That supports a large change's direction, and not its size. The other quantities are unchecked. No measured shift was compared for C. Measured with Y alone, in other stacks: −0.14 V for 0.1 nm of its oxide, and −0.22 V for 0.7 nm (Zheng et al., IEEE Transactions on Electron Devices, 2022).", "limits": "There is no silicon channel, gate metal or fixed charge, and the layer was put at the interface by hand. The potentials have no explicit long-range electrostatics. PET-MAD's energies favour large dipoles more than r²SCAN's do, so it probably exaggerates differences between layers. The slab's free faces can set its gap. The melt's height is fixed by an assumed volume for each oxide, which the added thickness mostly repeats.", "note": "This is one small glass. Its step scatters from glass to glass by 0.6 to 1.2 V, depending on the layer, so only the mean of many is a prediction. A state's shares are as the DFT code divides it among the atoms, and another division would give other shares.", "zero_of_the_shifts": "The blank only adds HfO₂ to HfO₂, which should shift nothing, yet its vacuum step lies 0.26 ± 0.05 V from that of the stack with no layer, for an unknown cause. So the zero of these shifts is unsure by about that much, and those from the blank were mostly more negative than the measured ones.", "threshold_shift_of_all_cells_V": {"mean": -0.481, "standard_error": 0.088, "cells": 124, "mean_from_the_stack_with_no_layer": -0.215}, "r2SCAN": {"vacuum_step_hafnia_less_silica_eV": -2.244, "slab_gap_eV": 3.851, "highest_filled_state_shares": {"Si": 0.01, "O": 0.95, "Hf": 0.0, "C": 0.02, "Y": 0.02}, "lowest_empty_state_shares": {"Si": 0.0, "O": 0.41, "Hf": 0.59, "C": 0.0, "Y": 0.01}, "threshold_shift_V": 0.162, "largest_force_left_eV_per_angstrom": 0.101, "dopants": {"C": {"effective_coordination_number": 2.46, "oxygen_bond_angstrom": 1.221, "share_of_its_oxygens_on_Si": 0.1, "share_of_its_oxygens_on_Hf": 0.2}, "Y": {"effective_coordination_number": 5.8, "oxygen_bond_angstrom": 2.31, "share_of_its_oxygens_on_Si": 0.36, "share_of_its_oxygens_on_Hf": 0.68}}, "Si_O_Si_bridges": 43, "oxygens_on_one_Si": 11, "O_O_bonds": 0}, "structure_from_the_learned_potentials": {"cell_angstrom": [10.5, 10.5, 30.0], "elements": "Si Si Si O O Si O Si O O O O O Si O Si O Si O O O Si O O Si O O O O O Si Si Si O Si Si O Si O O O O Si O Si O O O O O Si Si O O O Si Si O O O Si O O Si O O O O O O O O Hf O O O Hf O O O O O O O O O O O Hf Hf O O O O Hf O Hf Hf Hf Hf Hf O O O O Hf O Hf O Hf Hf O O O O Hf O O Hf O Hf Hf Hf O O Hf Hf O Hf Hf O O O O Hf O O O O O O O O O O O O O C Y O O Y O C O Y O O O Y C O O O C", "tags": "1000001001111010101000100000111111001100000110100011111111101111011010001222122122122221111112211121212112121222112111222112211122122121112212211111111111111111111111", "positions_angstrom": [[4.354, 9.586, 15.256], [4.351, 6.326, 8.987], [2.448, 8.462, 8.138], [2.838, 4.144, 6.298], [7.627, 9.33, 5.44], [5.653, 1.527, 7.888], [5.048, 0.86, 9.248], [7.677, 0.293, 6.135], [6.146, 0.677, 6.568], [2.066, 6.129, 12.55], [9.109, 7.766, 12.6], [3.88, 6.385, 10.531], [4.989, 9.751, 13.751], [7.079, 5.138, 6.241], [8.137, 9.428, 10.803], [1.261, 4.443, 6.548], [2.094, 6.202, 14.941], [0.442, 7.311, 6.489], [4.714, 9.451, 11.042], [1.574, 8.473, 6.755], [0.241, 3.421, 5.747], [9.214, 2.897, 6.063], [9.42, 4.887, 12.205], [8.537, 1.519, 5.404], [8.112, 7.9, 6.07], [5.745, 7.101, 8.829], [7.882, 7.853, 7.691], [10.353, 6.924, 7.94], [1.383, 6.298, 9.996], [8.642, 0.816, 12.574], [1.456, 9.608, 10.58], [9.093, 0.184, 11.144], [7.904, 7.968, 11.482], [2.217, 8.375, 11.299], [7.291, 6.694, 8.68], [4.309, 4.074, 6.977], [7.374, 0.282, 15.005], [10.055, 8.175, 13.908], [3.362, 9.729, 8.486], [4.557, 2.524, 7.289], [8.149, 4.062, 5.679], [8.451, 0.153, 7.553], [8.473, 1.536, 8.421], [0.126, 10.16, 11.278], [3.977, 10.345, 9.883], [7.405, 5.312, 7.832], [1.192, 8.899, 9.144], [3.285, 7.091, 8.052], [7.002, 2.208, 8.491], [9.685, 7.836, 5.636], [5.017, 8.711, 12.484], [2.418, 6.781, 11.128], [7.883, 6.914, 10.206], [3.927, 7.6, 13.017], [9.378, 1.896, 14.864], [8.749, 0.549, 14.188], [1.837, 3.129, 16.034], [8.996, 1.25, 9.929], [0.57, 4.314, 16.164], [4.376, 4.826, 8.411], [2.536, 7.476, 13.96], [6.463, 7.991, 12.254], [5.406, 5.176, 16.022], [0.335, 5.688, 8.969], [0.984, 4.418, 8.168], [2.565, 0.323, 10.562], [1.045, 1.907, 16.753], [9.368, 2.627, 7.661], [9.601, 9.658, 14.413], [7.318, 6.586, 5.506], [1.026, 5.926, 5.91], [5.529, 4.662, 6.051], [9.035, 0.826, 19.552], [3.761, 6.368, 22.773], [6.248, 1.121, 24.533], [3.761, 9.867, 22.775], [9.172, 8.058, 18.957], [6.29, 6.368, 22.576], [1.043, 6.364, 22.597], [4.934, 4.664, 20.961], [6.247, 4.619, 24.53], [3.449, 1.114, 24.593], [4.953, 1.15, 20.995], [8.688, 8.116, 24.596], [1.003, 4.614, 24.553], [6.248, 8.124, 24.526], [9.018, 2.861, 22.781], [10.406, 6.2, 18.649], [5.977, 2.891, 20.462], [6.181, 6.24, 20.419], [6.072, 0.304, 18.314], [2.217, 4.544, 19.91], [10.449, 1.105, 20.987], [6.29, 9.875, 22.572], [2.3, 6.365, 24.176], [10.306, 4.645, 20.915], [1.115, 6.402, 20.438], [9.615, 2.507, 16.729], [10.135, 1.112, 23.076], [0.825, 6.313, 16.482], [7.541, 9.866, 24.161], [6.903, 6.32, 14.67], [1.045, 9.866, 22.595], [10.008, 2.778, 19.061], [4.006, 0.462, 15.998], [2.3, 2.863, 24.176], [8.079, 9.527, 19.871], [10.132, 4.612, 23.079], [2.42, 7.775, 19.967], [7.541, 6.365, 24.163], [2.3, 9.865, 24.177], [9.017, 9.864, 22.779], [10.292, 7.89, 20.847], [3.064, 3.444, 17.05], [6.292, 2.864, 22.573], [1.043, 2.845, 20.444], [4.9, 3.059, 18.793], [7.94, 6.599, 19.486], [7.54, 2.862, 24.162], [3.448, 8.115, 24.592], [4.879, 4.617, 23.057], [8.986, 4.7, 19.167], [5.991, 10.062, 20.251], [1.045, 2.859, 22.594], [3.763, 2.866, 22.777], [7.089, 9.994, 16.786], [3.668, 4.694, 18.533], [3.135, 8.471, 15.252], [4.878, 8.119, 23.055], [4.88, 1.117, 23.056], [4.087, 9.783, 19.4], [1.004, 8.116, 24.553], [8.687, 4.612, 24.594], [6.801, 3.619, 13.3], [10.134, 8.115, 23.078], [6.812, 3.89, 10.997], [2.334, 1.546, 19.744], [10.018, 7.001, 15.07], [1.004, 1.117, 24.553], [8.69, 1.112, 24.595], [7.433, 1.488, 20.375], [9.018, 6.364, 22.784], [3.447, 4.616, 24.591], [8.181, 8.495, 17.329], [0.408, 8.34, 17.349], [7.365, 4.342, 20.251], [5.524, 8.113, 20.863], [8.686, 0.918, 17.547], [10.095, 4.568, 11.192], [2.11, 9.935, 20.5], [5.402, 8.852, 16.356], [0.199, 9.857, 18.905], [3.83, 8.007, 18.009], [8.563, 4.109, 17.363], [6.822, 3.76, 12.148], [4.991, 6.249, 18.778], [3.846, 1.201, 17.995], [2.112, 9.724, 17.796], [0.668, 3.905, 11.304], [2.549, 6.22, 17.622], [0.902, 4.578, 13.498], [6.163, 5.742, 15.342], [1.152, 8.307, 13.608], [2.099, 3.117, 14.474], [9.699, 5.001, 9.968], [0.936, 9.334, 17.941]]}, "structure_after_r2SCAN": {"cell_angstrom": [10.5, 10.5, 30.0], "elements": "Si Si Si O O Si O Si O O O O O Si O Si O Si O O O Si O O Si O O O O O Si Si Si O Si Si O Si O O O O Si O Si O O O O O Si Si O O O Si Si O O O Si O O Si O O O O O O O O Hf O O O Hf O O O O O O O O O O O Hf Hf O O O O Hf O Hf Hf Hf Hf Hf O O O O Hf O Hf O Hf Hf O O O O Hf O O Hf O Hf Hf Hf O O Hf Hf O Hf Hf O O O O Hf O O O O O O O O O O O O O C Y O O Y O C O Y O O O Y C O O O C", "tags": "1000001001111010101000100000111111001100000110100011111111101111011010001222122122122221111112211121212112121222112111222112211122122121112212211111111111111111111111", "positions_angstrom": [[4.314, 9.55, 15.096], [4.351, 6.326, 8.987], [2.448, 8.462, 8.138], [2.838, 4.144, 6.298], [7.627, 9.33, 5.44], [5.653, 1.527, 7.888], [5.053, 0.858, 9.247], [7.677, 0.293, 6.135], [6.146, 0.677, 6.568], [2.035, 6.127, 12.504], [9.148, 7.702, 12.491], [3.86, 6.359, 10.52], [4.937, 9.721, 13.602], [7.079, 5.138, 6.241], [8.171, 9.36, 10.693], [1.261, 4.443, 6.548], [2.1, 6.122, 14.855], [0.442, 7.311, 6.489], [4.738, 9.355, 10.948], [1.574, 8.473, 6.755], [0.241, 3.421, 5.747], [9.214, 2.897, 6.063], [9.377, 4.67, 12.135], [8.537, 1.519, 5.404], [8.112, 7.9, 6.07], [5.745, 7.101, 8.829], [7.882, 7.853, 7.691], [10.353, 6.924, 7.94], [1.342, 6.309, 9.982], [8.568, 0.762, 12.434], [1.479, 9.612, 10.576], [9.104, 0.126, 11.053], [7.922, 7.927, 11.42], [2.23, 8.368, 11.289], [7.291, 6.694, 8.68], [4.309, 4.074, 6.977], [7.304, 0.278, 14.794], [10.051, 8.132, 13.808], [3.362, 9.729, 8.486], [4.557, 2.524, 7.289], [8.149, 4.062, 5.679], [8.451, 0.153, 7.553], [8.473, 1.536, 8.421], [0.138, 10.142, 11.269], [3.994, 10.329, 9.867], [7.405, 5.312, 7.832], [1.196, 8.906, 9.146], [3.285, 7.091, 8.052], [7.002, 2.208, 8.491], [9.685, 7.836, 5.636], [5.022, 8.63, 12.392], [2.398, 6.777, 11.083], [7.89, 6.846, 10.191], [3.954, 7.514, 12.959], [9.353, 1.862, 14.645], [8.709, 0.503, 14.024], [1.792, 3.007, 15.847], [9.043, 1.238, 9.894], [0.523, 4.202, 15.94], [4.376, 4.826, 8.411], [2.527, 7.388, 13.861], [6.498, 7.956, 12.222], [5.196, 4.991, 15.977], [0.315, 5.679, 8.949], [0.984, 4.418, 8.168], [2.601, 0.312, 10.583], [0.968, 1.798, 16.53], [9.368, 2.627, 7.661], [9.55, 9.612, 14.287], [7.318, 6.586, 5.506], [1.026, 5.926, 5.91], [5.529, 4.662, 6.051], [8.978, 0.782, 19.271], [3.692, 6.332, 22.451], [6.18, 1.086, 24.21], [3.692, 9.832, 22.453], [9.108, 8.015, 18.66], [6.222, 6.333, 22.253], [0.975, 6.328, 22.274], [4.849, 4.624, 20.619], [6.179, 4.584, 24.208], [3.38, 1.079, 24.271], [4.886, 1.124, 20.674], [8.619, 8.08, 24.274], [0.934, 4.579, 24.23], [6.179, 8.089, 24.203], [8.949, 2.826, 22.459], [10.335, 6.144, 18.37], [5.95, 2.844, 20.151], [6.122, 6.207, 20.107], [6.032, 0.331, 18.068], [2.165, 4.507, 19.692], [10.401, 1.073, 20.683], [6.221, 9.839, 22.249], [2.231, 6.33, 23.854], [10.233, 4.61, 20.611], [1.074, 6.358, 20.124], [9.562, 2.49, 16.492], [10.067, 1.077, 22.754], [0.753, 6.204, 16.309], [7.472, 9.831, 23.838], [6.879, 6.126, 14.847], [0.976, 9.831, 22.273], [9.949, 2.748, 18.761], [3.927, 0.432, 15.783], [2.231, 2.828, 23.854], [8.006, 9.485, 19.561], [10.064, 4.577, 22.756], [2.355, 7.768, 19.72], [7.472, 6.33, 23.841], [2.231, 9.83, 23.854], [8.948, 9.828, 22.457], [10.216, 7.832, 20.536], [2.956, 3.361, 16.912], [6.224, 2.829, 22.251], [0.985, 2.82, 20.137], [4.923, 3.046, 18.472], [7.861, 6.558, 19.152], [7.472, 2.827, 23.84], [3.379, 8.08, 24.27], [4.81, 4.582, 22.734], [8.903, 4.668, 18.891], [5.934, 10.02, 19.963], [0.976, 2.824, 22.272], [3.695, 2.831, 22.455], [7.067, 9.993, 16.566], [3.65, 4.657, 18.324], [3.146, 8.378, 15.169], [4.809, 8.084, 22.732], [4.812, 1.082, 22.734], [4.05, 9.738, 19.104], [0.935, 8.081, 24.231], [8.618, 4.577, 24.272], [6.666, 3.505, 13.385], [10.065, 8.08, 22.756], [6.512, 3.904, 11.102], [2.294, 1.533, 19.472], [9.978, 6.921, 14.921], [0.936, 1.081, 24.231], [8.622, 1.076, 24.272], [7.404, 1.449, 20.129], [8.949, 6.329, 22.462], [3.378, 4.581, 24.269], [8.161, 8.471, 17.026], [0.394, 8.285, 17.106], [7.306, 4.323, 19.997], [5.47, 8.072, 20.569], [8.616, 0.895, 17.285], [10.07, 4.469, 11.102], [2.063, 9.923, 20.196], [5.38, 8.846, 16.183], [0.112, 9.828, 18.626], [3.743, 7.972, 17.712], [8.478, 4.091, 17.091], [6.602, 3.707, 12.242], [4.942, 6.244, 18.483], [3.84, 1.186, 17.766], [2.05, 9.709, 17.576], [0.688, 3.866, 11.176], [2.458, 6.155, 17.486], [0.901, 4.467, 13.352], [6.052, 5.553, 15.412], [1.155, 8.28, 13.58], [2.11, 3.019, 14.3], [9.667, 4.972, 9.92], [0.878, 9.303, 17.69]]}, "run_times": ["melt and quench of 2 cells with the learned potential PET-MAD, 64 runs (166 atoms): 2,106 to 6,745 s each on 4 vCPUs (AMD EPYC, Intel Xeon).", "r²SCAN relaxation, 125 runs (166 atoms): 161 to 999 s each on 16 vCPUs (AMD EPYC, Intel Xeon).", "HSE06 single point, 4 runs (166 atoms): 435 to 1,223 s each on 16 vCPUs (AMD EPYC, Intel Xeon)."]}